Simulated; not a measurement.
{"formula": "ZrV8W3", "space_group": "P3m1", "property": "Bader charges", "method": {"name": "r²SCAN, with Bader's analysis of the density", "program": "our DFT code", "known_error": "In our tests on over 100 crystals, our DFT code's and VASP's mean charges of an element differed by 0.01 e in the median, and by about 0.3 e at most, in perchlorates, where our DFT code's match a calculation with all the electrons."}, "notes": ["Sites are numbered by element in the order of the structure's list, and are given only where an element's atoms differ by 0.05 e or more.", "A Bader charge is not an oxidation state: in a salt it's usually smaller, and in an alloy it also counts how the atoms share the space.", "Our own script averages the atoms' charges, and gives any maximum of the density on a bond between two like atoms of a non-metal or metalloid to those atoms.", "Electrons between the atoms, as in an electride, count as an atom's unless the density has a maximum there.", "The values leave out spin–orbit coupling."], "structure": {"cell": {"a": 5.003, "c": 8.097}, "sites": [["Zr", "1a", 0, 0, 0], ["V", "1b", "1/3", "2/3", 0.0615], ["V", "1b", "1/3", "2/3", 0.56], ["V", "3d", 0.1646, 0.8354, 0.3181], ["V", "3d", 0.5024, 0.4976, 0.8044], ["W", "1a", 0, 0, 0.6174], ["W", "1c", "2/3", "1/3", 0.1283], ["W", "1c", "2/3", "1/3", 0.5001]], "relaxed_in": "r²SCAN", "starting_structure": "a calculated one from the Alexandria database"}, "values": {"mean_charges_e": {"Zr": 1.33, "V": 0.13, "W": -0.79}, "charges_of_unlike_sites_e": {"V1": -0.04, "V2": 0.18, "V3": 0.21, "V4": 0.1, "W1": -0.71, "W2": -1.07, "W3": -0.59}, "mean_basin_volumes_Å3": {"Zr": 13.7, "V": 12.4, "W": 21.0}}, "ground_state": {"method": "r²SCAN", "program": "our DFT code", "energy_above_hull_meV_per_atom": 39, "magnetic_order": "none"}, "run_times": {"this_property": ["Our DFT code, r²SCAN single point with Bader charges (12 atoms, 600 k-points): 89 s on 4 vCPUs (AMD EPYC)."]}}